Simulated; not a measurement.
{"formula": "RhGeTe", "space_group": "Pbca", "property": "relaxed structure and formation energy", "method": {"name": "r²SCAN", "program": "dft", "known_error": "On compounds other than oxides and halides in our tests, it missed measured formation enthalpies by 0.06 eV per atom and volumes by 1.6% on average. Its competing phases and elements may have used any of our builds. Put on one zero, their energies agreed within 0.13 meV per atom in nine of ten, but about one magnetic run in fifty ended in another state."}, "notes": ["A learned potential took the relaxation's first steps, and DFT finished it. No distortion of lower symmetry was looked for, except any that an order of spins or orbitals brings, so the crystal may be unstable against one.", "The values with spin–orbit coupling rest on a further run, with no atom moved. All the others leave it out.", "The hull is built from a list of measured and predicted phases of these elements, in the same method. Most of those were relaxed by a learned potential and then loosely by DFT, which in a few left the potential's cell as it was.", "In our tests the cohesive energies of 22 transition metals missed by 0.4 eV per atom on average, and a compound carries its elements' errors in proportion.", "The formation energy is relative to fcc Rh, diamond Ge and trigonal Te.", "Our list of phases has no other structure of this formula, so none was compared."], "caution": "Some of these results are doubtful; see the notes after them.", "values": {"formation_energy_eV_per_atom": -0.519, "energy_above_hull_meV_per_atom": 0, "cohesive_energy_eV_per_atom": 4.38, "band_gap_eV": 0.36, "gap_is_direct": false, "least_direct_gap_eV": 0.49, "density_g_per_cm3": 8.45, "volume_Å3_per_atom": 19.86, "magnetic_order": "none", "formation_energy_with_spin_orbit_eV_per_atom": -0.512, "band_gap_with_spin_orbit_eV": 0.35, "least_direct_gap_with_spin_orbit_eV": 0.4, "dimensions_of_bonding": 3, "is_polar": false, "nearest_neighbours_Å": {"Rh–Ge": 2.45, "Rh–Te": 2.69}, "neighbours": {"Rh": "3 Ge (2 at 2.45 and 1 at 2.46 Å), 3 Te (2 at 2.69 and 1 at 2.71 Å) and 1 Rh at 2.95 Å", "Ge": "3 Rh (2 at 2.45 and 1 at 2.46 Å) and 3 Te (1 at 2.73, 1 at 3.31 and 1 at 3.33 Å) [2 more Te at 3.51 to 3.52 Å]", "Te": "3 Rh (2 at 2.69 and 1 at 2.71 Å) and 3 Ge (1 at 2.73, 1 at 3.31 and 1 at 3.33 Å) [TeRh₃Ge tetrahedron, angles 94 to 116°]"}, "shortest_distances_of_other_pairs_Å": {"Ge–Ge": 3.43}, "lowest_mixture_of_other_formulas": [{"formula": "Rh2Ge3Te3", "space_group": "R-3", "share_of_atoms": 0.533, "formation_energy_eV_per_atom": -0.424, "structure_is_from": "our own calculations"}, {"formula": "RhGe", "space_group": "Pnma", "share_of_atoms": 0.267, "formation_energy_eV_per_atom": -0.558, "structure_is_from": "the Materials Project"}, {"formula": "RhTe2", "space_group": "C2/m", "share_of_atoms": 0.2, "formation_energy_eV_per_atom": -0.469, "structure_is_by_analogy": true}], "energy_above_that_mixture_meV_per_atom": -51}, "structure": {"cell": {"a": 6.39, "b": 6.423, "c": 11.611}, "sites": [["Rh", "8c", 0.0035, 0.1126, 0.1105], ["Ge", "8c", 0.1549, 0.7322, 0.5699], ["Te", "8c", 0.1161, 0.5022, 0.8261]], "relaxed_in": "r²SCAN", "before_relaxation": {"source": "a calculated one from the Materials Project", "space_group": "Pbca", "cell": {"a": 6.437, "b": 6.48, "c": 11.66}, "sites": [["Rh", "8c", 0.0026, 0.1115, 0.1111], ["Ge", "8c", 0.1556, 0.7329, 0.5711], ["Te", "8c", 0.117, 0.5043, 0.8262]]}}, "notes_on_the_results": {"notes": ["With a gap as narrow as this crystal's, r²SCAN can put the wrong valley lowest, as it does in Ge.", "Through its 3 Te, Rh shares an edge with 1 Ge, and corners with 6 Rh (Rh–Te–Rh 115 to 116°) and 7 Ge. Through its 3 Te, Ge shares edges with 1 Rh and 1 Ge, and corners with 7 Rh and 4 Ge (Ge–Te–Ge 122 to 136°).", "The RhTe₂ in the mixture lies 37 meV per atom below a measured form, which is in space group Pa-3 (COD 4124648).", "The relaxed crystal is itself among the listed phases, one from the Materials Project, and the Materials Project or the COD lists a sample in its space group.", "No moments survive from a start with parallel spins.", "The band gap is indirect, from a point near k = (0, 0.22, 0.14) to Γ. At their nearest, the two edges' k-points lie 0.22 Å⁻¹ apart. The least direct gap lies at Γ. Here k is in the reciprocal axes of the conventional cell.", "Spin–orbit coupling changes the gap by at most a third, and on average narrows the direct gaps by under a third of the least one, so the bands are taken not to be inverted by it. Its band edges weren't searched for again with spin–orbit coupling, so its gap with that may be too wide.", "In r²SCAN, a gap as narrow as this crystal's is often half the real one, or less."]}, "run_times": {"relaxation_and_ground_state": ["r²SCAN single point, 2 runs (24 atoms): 24 s (36 k-points) and 31 s (18 k-points, spin-polarised) on 4 vCPUs (AMD EPYC).", "r²SCAN single point, 2 runs (24 atoms): 17 s (128 k-points) and 17 s (90 k-points) on 16 vCPUs (AMD EPYC).", "r²SCAN relaxation (24 atoms, 48 k-points, 7 steps): 23 s on 16 vCPUs (AMD EPYC).", "r²SCAN single point with band energies, 2 runs (24 atoms, 48 k-points): 19 s (bands at 31 k-points) and 29 s (bands at 85 k-points) on 16 vCPUs (AMD EPYC).", "r²SCAN single point with band energies (24 atoms, 48 k-points, bands at 6 k-points): 39 s on 4 vCPUs (AMD EPYC).", "r²SCAN+SOC single point with band energies (24 atoms, 36 k-points, bands at 13 k-points): 46 s on 16 vCPUs (AMD EPYC).", "Together these used 47 vCPU-minutes."]}}